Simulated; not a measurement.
{"formula": "Hf3Mo3AsP2", "space_group": "P-62m", "property": "electric field gradients and quadrupole couplings", "method": {"name": "r²SCAN", "program": "dft", "known_error": "In our tests on 74 crystals, 83 quadrupole couplings of various elements lay typically 10% from the measured ones, and within 25% four times in five, though small ones can be far off."}, "notes": ["The gradients are for atoms at rest. Vzz is the tensor's principal value of largest size. A coupling is the size of eQVzz/h, for the isotope's tabulated quadrupole moment Q (Stone, IAEA, INDC(NDS)-0833, 2021).", "Spin–orbit coupling is left out, which can move the gradients at and beside Hf. In our tests it moved some heavy elements' by next to nothing, and Bi's in Bi₂Se₃ by over half."], "caution": "Some of these results are doubtful; see the notes after them.", "structure": {"cell": {"a": 6.951, "c": 3.46}, "sites": [["Hf", "3f", 0.4068, 0, 0], ["Mo", "3g", 0.7397, 0, 0.5], ["As", "1a", 0, 0, 0], ["P", "2d", "1/3", "2/3", 0.5]], "relaxed_in": "r²SCAN", "starting_structure": "a calculated one from the Open Quantum Materials Database"}, "values": {"sites": {"Hf": {"Vzz_1e21_V_per_m2": 13.7, "asymmetry": 0.91, "isotope": "177Hf", "quadrupole_coupling_size_MHz": 1115, "highest_NQR_line_MHz": 218}, "Mo": {"Vzz_1e21_V_per_m2": 4.42, "asymmetry": 0.61, "isotope": "95Mo", "quadrupole_coupling_size_MHz": 2.35, "highest_NQR_line_MHz": 0.664}, "As": {"Vzz_1e21_V_per_m2": -2.79, "asymmetry": 0.0, "Vzz_axis": "along c", "isotope": "75As", "quadrupole_coupling_size_MHz": 21.0, "highest_NQR_line_MHz": 10.5}, "P": {"Vzz_1e21_V_per_m2": -1.64, "asymmetry": 0.0}}}, "ground_state": {"method": "r²SCAN", "program": "dft", "energy_above_hull_meV_per_atom": 76, "magnetic_order": "none"}, "notes_on_the_results": {"notes": ["By Löwdin's projections, As's p orbital along the axis of Vzz holds 1.15 electrons, and the two across it 1.18 each on average. These counts move charge from anions to cations, so they compare only between sites with like neighbours, and to about 0.03 electron. In our tests an imbalance of under 0.2 electron followed the gradient poorly.", "At Hf, Mo and P, a coarser mesh of k-points may change the gradient by up to a quarter, or by 0.04 × 10²¹ V/m² where it is small.", "Where the asymmetry is near 1, Vzz's sign and axis say little."]}, "run_times": {"this_property": ["r²SCAN single point with electric field gradients (9 atoms, 3,456 k-points): 22 s on 16 vCPUs (AMD EPYC).", "r²SCAN single point with electric field gradients (9 atoms, 1,458 k-points): 32 s on 4 vCPUs (AMD EPYC).", "r²SCAN single point (9 atoms, 686 k-points): 29 s on 4 vCPUs (AMD EPYC).", "Together these used 9.9 vCPU-minutes."]}}